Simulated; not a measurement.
{"formula": "Sc11Ni4In9", "space_group": "Cmmm", "property": "relaxed structure and formation energy", "method": {"name": "r²SCAN", "program": "dft", "known_error": "On alloys and other crystals with few anions or none in our tests, it missed measured formation enthalpies by 0.05 eV per atom and volumes by 1.5% on average. Its competing phases and elements may have used any of our builds. Put on one zero, their energies agreed within 0.13 meV per atom in nine of ten, but about one magnetic run in fifty ended in another state."}, "notes": ["A learned potential took the relaxation's first steps, and DFT finished it. No distortion of lower symmetry was looked for, except any that an order of spins or orbitals brings, so the crystal may be unstable against one.", "The hull is built from a list of measured and predicted phases of these elements, in the same method. Most of those were relaxed by a learned potential and then loosely by DFT, which in a few left the potential's cell as it was.", "In our tests the cohesive energies of 22 transition metals missed by 0.4 eV per atom on average, and a compound carries its elements' errors in proportion.", "The states at the Fermi level are averaged over about 0.1 eV.", "A label such as Sc1 counts that element's sites, in the structure's order.", "The formation energy is relative to hcp Sc (ferromagnetic in r²SCAN, unlike the real metal; the moments lower that metal by about 40 meV per Sc atom), ferromagnetic fcc Ni and tetragonal In.", "Our list of phases has no other structure of this formula, so none was compared."], "caution": "Some of these results are doubtful; see the notes after them.", "structure": {"cell": {"a": 13.797, "b": 20.658, "c": 3.368}, "sites": [["Sc", "2a", 0, 0, 0], ["Sc", "4g", 0.3125, 0, 0], ["Sc", "4i", 0, 0.1578, 0], ["Sc", "4i", 0, 0.3736, 0], ["Sc", "8p", 0.2489, 0.1686, 0], ["Ni", "8q", 0.1504, 0.3989, 0.5], ["In", "2c", 0.5, 0, 0.5], ["In", "8q", 0.1073, 0.2611, 0.5], ["In", "8q", 0.1477, 0.0723, 0.5]], "relaxed_in": "r²SCAN", "before_relaxation": {"source": "a calculated one from the Alexandria database", "space_group": "Cmmm", "cell": {"a": 13.854, "b": 20.671, "c": 3.421}, "sites": [["Sc", "2a", 0, 0, 0], ["Sc", "4g", 0.312, 0, 0], ["Sc", "4i", 0, 0.158, 0], ["Sc", "4i", 0, 0.3731, 0], ["Sc", "8p", 0.2497, 0.1685, 0], ["Ni", "8q", 0.1498, 0.3991, 0.5], ["In", "2c", 0.5, 0, 0.5], ["In", "8q", 0.1081, 0.2601, 0.5], ["In", "8q", 0.1467, 0.0727, 0.5]]}}, "values": {"formation_energy_eV_per_atom": -0.589, "energy_above_hull_meV_per_atom": 2, "cohesive_energy_eV_per_atom": 4.11, "band_gap_eV": 0.0, "states_at_fermi_level_per_eV_per_atom": 0.47, "unenhanced_sommerfeld_coefficient_mJ_per_K2_per_mol_of_atoms": 1.12, "density_g_per_cm3": 6.1, "volume_Å3_per_atom": 20.0, "magnetic_order": "ferromagnetic", "kind_of_order_is_decided_in_this_method": false, "net_moment_μB_per_formula_unit": 0.76, "dimensions_of_bonding": 3, "is_polar": false, "nearest_neighbours_Å": {"Sc–Ni": 2.59, "Ni–In": 2.85, "Sc–In": 2.96}, "neighbours": {"Sc1": "8 In at 3.04 Å and 4 Sc (2 at 3.26 and 2 at 3.37 Å) [cuboctahedron]", "Sc2 and Sc4": "4 Ni at 2.72 to 2.73 Å, 6 In at 3.09 to 3.23 Å and 6 Sc at 3.37 to 3.68 Å", "Sc3": "8 In (4 at 3.09 and 4 at 3.18 Å) and 5 Sc (1 at 3.26, 2 at 3.37 and 2 at 3.44 Å)", "Sc5": "2 Ni at 2.59 Å (81° apart), 6 In (2 at 2.96, 2 at 2.98 and 2 at 3.21 Å) and 6 Sc at 3.36 to 3.59 Å", "Ni": "6 Sc (2 at 2.59, 2 at 2.72 and 2 at 2.73 Å) and 3 In (1 at 2.85, 1 at 2.91 and 1 at 2.94 Å)", "In1": "4 Ni at 2.94 Å, 8 Sc (4 at 3.09 and 4 at 3.11 Å) and 2 In at 3.37 Å", "In2 and In3": "1 Ni at 2.85 to 2.91 Å, 3 In (1 at 2.96 to 2.99 and 2 at 3.37 Å) and 8 Sc at 2.96 to 3.23 Å [distorted anticuboctahedron]"}, "shortest_distances_of_other_pairs_Å": {"Ni–Ni": 3.37}, "lowest_mixture_of_other_formulas": [{"formula": "Sc5Ni2In4", "space_group": "Pbam", "share_of_atoms": 0.917, "formation_energy_eV_per_atom": -0.594, "structure_is_from": "the Materials Project"}, {"formula": "ScIn", "space_group": "P4/mmm", "share_of_atoms": 0.083, "formation_energy_eV_per_atom": -0.556, "structure_is_from": "the Materials Project"}], "energy_above_that_mixture_meV_per_atom": 2}, "notes_on_the_results": {"notes": ["The relaxed crystal is itself among the listed phases, one built by analogy with a form of Y₁₁Ni₄In₉.", "The magnetic order is undecided, since the lowest states are too close to rank with confidence. DFT often gives a metal weak moments that the real one lacks, so this one's may not be real."]}, "run_times": {"relaxation_and_ground_state": ["The learned potential PET-OMat, first guess at the structure, which DFT may not use (24 atoms): 11 s on 4 vCPUs (AMD EPYC).", "r²SCAN single point, 2 runs (24 atoms): 17 s (72 k-points, light settings) and 49 s (24 k-points, spin-polarised) on 4 vCPUs (Intel Xeon).", "r²SCAN single point, 20 runs (spin-polarised): from 13 s (24 atoms, 80 k-points, light settings) to 3.6 min (48 atoms, 48 k-points, light settings) on 16 vCPUs, summing to 25 min.", "r²SCAN relaxation (24 atoms, 99 k-points, spin-polarised, 4 steps): 37 s on 16 vCPUs (AMD EPYC).", "r²SCAN single point with band energies (24 atoms, 192 k-points, bands at 104 k-points, spin-polarised): 2.0 min on 16 vCPUs (AMD EPYC).", "Together these used 7.6 vCPU-hours."]}}